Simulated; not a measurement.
{"formula": "La2IrGa3", "space_group": "Cm", "property": "optical response and colour of a metal", "method": {"name": "r²SCAN", "program": "dft", "known_error": "In our tests on 21 metals, its reflectance near 633 nm missed the measured one by 4 percentage points in the median, but by 19 to 28 in copper, TiN and AuAl₂, and in an earlier test by 38 in VN."}, "notes": ["The spectrum is that of independent particles, without local fields or spin–orbit coupling. The free electrons' damping isn't calculated, but taken as 0.1 eV. The transitions between bands are smeared by 0.1 eV, and their lifetimes, which would smooth peaks and dips, are left out.", "A reflectance is a flat surface's at normal incidence, and the colour is that of its mirror reflection in daylight. They and ε are means over polarisations. The film is free-standing and has that mean ε, and the sunlight is AM1.5G. The sphere is far smaller than the wavelength, and a value for a range is a mean over photon energy.", "r²SCAN misplaces the f levels of La, so the transitions from or to them are unreliable.", "The lowest plasmon is taken as the first energy at which ε₁ rises through zero with an ε₂ under 2, or under 5 if that zero is sharp. The strongest peak of energy loss can lie far higher. Over 8 eV ε₁ often grazes zero, so the plasmon can be many eV wide, and another zero could have counted. Its energy hasn't been tested against measurement."], "structure": {"cell": {"a": 11.335, "b": 4.238, "c": 7.364, "beta": 130.23}, "sites": [["La", "2a", 0, 0, 0], ["La", "2a", 0.1171, 0, 0.6005], ["Ir", "2a", 0.4077, 0, 0.62], ["Ga", "2a", 0.3625, 0, 0.2135], ["Ga", "2a", 0.7012, 0, -0.0107], ["Ga", "2a", 0.7585, 0, 0.4107]], "relaxed_in": "r²SCAN", "starting_structure": "a calculated one from the Alexandria database"}, "values": {"unscreened_plasma_energy_of_free_electrons_eV": 3.14, "least_unscreened_plasma_energy_over_polarisations_eV": 2.36, "polarisation_of_plasmon_and_onset": "in the direction in which the crystal conducts best", "lowest_plasmon_eV": 13.49, "interband_onset_eV": null, "reflectance_percent": {"450 nm": 51, "550 nm": 53, "633 nm": 53, "650 nm": 54}, "permittivity_at_633_nm": {"ε1": -0.81, "ε2": 19}, "interband_ε2": {"0.5 eV": 74, "0.75 eV": 54, "1 eV": 43, "1.25 eV": 29, "1.5 eV": 28, "2 eV": 18, "3 eV": 13, "5 eV": 8.7}, "plasmonic_quality_−ε1/ε2_at_633_nm": 0.04, "colour_CIELAB": {"L*": 78, "a*": 0, "b*": 2, "C*": 2}, "sunlight_absorbed_by_an_opaque_piece_percent": 42, "daylight_through_a_10_nm_film_percent": 25, "width_of_hyperbolic_range_eV": 0.0, "absorption_of_a_small_sphere_in_water_um2_per_um3": {"400 to 700 nm": 16, "700 to 1350 nm": 4.9}, "mean_interband_ε2_from_800_to_2500_nm": 44}, "ground_state": {"method": "r²SCAN", "program": "dft", "energy_above_hull_meV_per_atom": 69, "magnetic_order": "none"}, "notes_on_the_results": {"notes": ["The free electrons' plasma energy is 3.14 eV (4.1 along b, 2.6 nearly perpendicular to the bc plane and 2.4 at 6° from c). The plasmon is given for light polarised in the direction in which the crystal conducts best. With the transitions between bands, the lowest plasmon lies at 13.49 eV, where that polarisation's ε₁ rises through zero and ε₂, with the free electrons' part, is 0.53.", "Up to 8 eV, the mean ε₂ of the transitions between bands has a local peak of 75 at 0.5 eV. For light polarised in the direction in which the crystal conducts best, the ε₂ of the transitions between bands is already over 1 at 0.3 eV, the lowest energy that is looked at, so no onset is given. A clear window, in which it stays under 1 just above the plasmon, is looked for only where the plasmon lies under 5 eV.", "At 633 nm, by axis, ε is −4.2 + 18i along b, −0.94 + 19i perpendicular to the bc plane and 2.7 + 18i along c. Depending on the polarisation, the reflectance runs from 51 to 57%, a contrast of 6 points.", "The absorption of a small sphere of it in water has no strong, clear peak between 0.5 and 5 eV, but rises to 61 μm² per μm³ by 5 eV. The sphere's plasmon needs ε₁ near −3.5 and a small ε₂.", "From 1.13 eV to 2.84 eV, ε₁ is negative for one polarisation and positive for another, and that is the widest of several such stretches. But to count as hyperbolic it has to be larger in size than ε₂ in both, and no such range is 0.05 eV wide. Within that stretch it comes nearest at 1.36 eV, where ε is −7.6 + 36i along b and 6.0 + 28i at 12° from c."]}, "run_times": {"this_property": ["r²SCAN single point with independent-particle optics (6 atoms, 450 k-points, 108 bands, k·p interpolation between the k-points): 2.2 min on 4 vCPUs (AMD EPYC)."]}}